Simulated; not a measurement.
{"formula": "Rb3La3NpO8", "space_group": "R-3m", "property": "magnetic ordering temperature, exchange couplings and magnons", "method": {"name": "r²SCAN+U (U = 1 eV on Np) fit to collinear orders' energies, with a classical Monte Carlo", "program": "The DFT code and UppASD 6.0.2", "known_error": "Our tests had too few crystals with such spins to give its error."}, "notes": ["These values belong to the calculated collinear order, which may well not be the real one, and another order would have others.", "The couplings are from the energies of collinear orders, with the relaxed crystal held. 6 runs were made, in cells of up to 30 atoms. The k-meshes have 18 to 25 points.", "The Curie–Weiss temperature is much rougher than an ordering temperature, and can have the wrong sign where couplings compete.", "With the same couplings, quantum spins S would have mean-field and Curie–Weiss temperatures (S + 1)/S times as large as these classical ones.", "With a U the couplings and magnons may still be too strong. Classical spins order too low, which can hide that in the temperature.", "The remaining notes are on the crystal's structure and ground state.", "The ground state's moments on neptunium are the spins alone, without the orbital moments that spin–orbit coupling brings. The real moments on neptunium, and their order, may be quite different, or they may vanish.", "With spin–orbit coupling a gap in r²SCAN+U is usually too narrow, so it needn't be nearer the real one than the gap without.", "r²SCAN+U can choose the wrong magnetic order, or give one to a crystal that really has none."], "caution": "Some of these results are doubtful; see the notes after them.", "structure": {"cell": {"a": 7.38, "c": 19.756}, "sites": [["Rb", "9d", 0.5, 0, 0.5], ["La", "9e", 0.5, 0, 0], ["Np", "3a", 0, 0, 0], ["O", "6c", 0, 0, 0.2742], ["O", "18h", 0.155, 0.845, 0.0563]], "relaxed_in": "r²SCAN+U (U = 1 eV on Np)", "starting_structure": "a calculated one from the Alexandria database"}, "values": {"curie_temperature_K": null}, "ground_state": {"method": "r²SCAN+U", "program": "dft", "energy_above_hull_meV_per_atom": 17, "magnetic_order": "ferromagnetic", "kind_of_order_is_decided_in_this_method": false}, "notes_on_the_results": {"notes": ["Because of the f moments of Np, none of the figures below is given as a value.", "They are fitted to E = −Σ J e·e over pairs of unit vectors, so a positive J favours parallel spins. There are 2 couplings, out to 7.8 Å, which take in those of longer bonds. The fit misses the energies by 0.00 meV per spin, where those energies span 0.13 meV per spin. The spins are Np 3.0 μB, by the orders' net moments. Spin–orbit coupling is left out, and the functional describes the f moments of Np badly, so what follows may be far from the truth. One of the orders lies 0.10 meV per spin below the calculated order.", "The chief couplings in meV, each with the first atom's number of such neighbours: Np–Np −0.03 (6 at 7.38 Å), 0.00 (6 at 7.84 Å).", "All of one atom's couplings add up to: Np −0.14 meV.", "Cooled in UppASD, the model ends in a spiral or canted state, 0.11 meV per spin below this order. In that state the Np–Np pairs at 7.38 Å that are parallel in this order have a mean cosine of −0.49, and the Np–Np pairs at 7.84 Å that are parallel in this order have a mean cosine of +0.05.", "In a classical Monte Carlo (UppASD) the cooled state orders at 0.11 K, against 0.32 K in mean field. That state isn't the collinear order that was calculated. In one direction the order has next to no stiffness, so the Monte Carlo's figure depends much on the shape of the sample that was simulated, and isn't given as a value. The Curie–Weiss temperature is −0.55 K for these classical spins.", "The remaining notes are on the crystal's structure and ground state.", "The magnetic order is undecided, since the lowest states are too close to rank with confidence. The spins lie 7.4 Å or more apart and hardly couple, so they would be paramagnetic at all but the lowest temperatures.", "The gap depends on the order: in r²SCAN+U and on the same k-points, another state, with opposed spins and no net moment, has a gap that is 0.13 eV wider."]}, "run_times": {"this_property": ["r²SCAN+U single point, 4 runs (30 atoms, 18 k-points, spin-polarised): 19 to 50 s each on 16 vCPUs (Intel Xeon), summing to 2.3 min.", "r²SCAN+U single point, 2 runs (30 atoms, 25 k-points, spin-polarised): 56 s to 1.7 min each on 4 vCPUs (Intel Xeon).", "UppASD, classical Heisenberg Monte Carlo temperature scan with the model's ground state (1 spin and 6 couplings per cell, supercells of some thousands of spins): 18 s on 16 vCPUs (AMD EPYC).", "Together these used 52 vCPU-minutes."]}}